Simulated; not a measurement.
{"material": "Al0.67Sc0.33N with Lu on 2.08% of the cation sites, stress-free", "series": ["Wurtzites with 1 Lu on cation sites, in a cell of 48 formula units, stress-free: the host changes", "Al0.67Sc0.33N with 1 X on cation sites, in a cell of 48 formula units, stress-free: the element X changes", "Al0.67Sc0.33N with n Lu on cation sites, in a cell of 48 formula units, stress-free: the number n changes"], "method": "Plane-wave PAW DFT in our DFT code, with static nuclei, in a neutral periodic cell of 48 formula units, Al31Sc16LuN48. Structures were searched with the learned potential PET-MAD, which also proposed the steps, and relaxed on r²SCAN+rVV10's forces at the k-point (¼, ¼, ¼). Values in r²SCAN, PBEsol and LDA are each relaxed again in that functional, on its own lattice, and HSE06's are single points on the r²SCAN+rVV10 structures. Energies, gaps and charges are taken on four k-points that include Γ, after a search for lower electronic states, which also tries spin in the main method, and in the others if the gap is narrow. A gap is between the last filled and the first empty level there, a defect's included. The smooth cutoff is centred at 570 eV, or 510 eV in HSE06. The cell's size and c/a are free, and it keeps its hexagonal shape. The cations are in one fixed quasi-random arrangement. Coordinations are Hoppe's effective ones, with their weighted bond lengths. The dopants' and vacancies' sites aren't searched again in the reversed state, so it can differ in energy. Uniform reversal is a climbing elastic band on which the columns of atoms along c are held in step. The atoms are otherwise free. A barrier is its top over the starting state. That top wasn't tested for a second unstable direction, so a lower way may lie beside it. The polarisation is half the charge that a reversal moves along c, by Berry phases. Those phases, and the images' and the reversed state's energies, are at (¼, ¼, ¼). The steepest slope is the field along c at which the band's own path would run downhill throughout. Nothing is relaxed in a field, so it only estimates the intrinsic coercive field. Real films switch by nuclei and moving walls, at lower fields. The free path holds no atoms, and its barrier depends on the cell's size. It was searched with PET-MAD, on which its way between the saddles rests. The other methods have only the saddle that is highest in the main one.", "known_errors": ["The checks against measurements give mean differences, for r²SCAN+rVV10 unless another method is named. Our marks were set beforehand. A value's is in brackets, and changes between compositions or stresses have to be within 50% of their size, with 80% going the right way.", "The polarisation, against the remanent one of AlScN, AlBN, AlYN, AlGdN, GaScN and ZnMgO films: 7% off on 15 values (mark 10%); the changes are 37% off; 6 of 6 go the right way. This met our marks.", "The steepest slope of a uniform reversal's energy against its polarisation, in stress-free cells, against alloy films' coercive fields: 4.0 times as large on 9 values (mark 50%). This missed our marks. In clamped AlScN it's 6 times. Films switch by nuclei and moving walls.", "That slope's relative changes, against those of coercive fields: the changes are 39% off; 12 of 14 go the right way. This met our marks.", "Barriers have no measured values. Other dopants weren't checked, nor the effects of vacancies.", "VASP's r²SCAN+rVV10 differs by 1% on 6 barriers (of 228 meV per formula unit on average).", "In undoped crystals, on 24 barriers (of 409 meV per formula unit on average), the differences from the RPA are 3% for r²SCAN+rVV10, 4% for r²SCAN, 8% for PBEsol, 4% for LDA and 2% for HSE06.", "The free path is searched twice, the second time harder, and the lower sound one is kept. ", "Our DFT code warns that the Berry phases' mesh is coarse, but 2×2×4 k-points changed 7 polarisations by 0.2% at most.", "Another quasi-random arrangement of the dopants changed 12 uniform barriers by 4% on average, and 19 meV per formula unit at most."], "starting_state": {"r²SCAN+rVV10": {"a_A": 3.275, "c_A": 4.998, "c_over_a": 1.526, "mean_u": 0.3961, "least_and_most_buckling_of_a_column_A": [0.34, 0.62], "volume_per_cation_site_A3": 23.22, "by_element": {"Al": {"coordination": 4.0, "bond_A": 1.909, "bader_charge_e": 2.49}, "Sc": {"coordination": 4.0, "bond_A": 2.075, "bader_charge_e": 1.88}, "Lu": {"coordination": 4.0, "bond_A": 2.138, "bader_charge_e": 1.9}, "N": {"coordination": 3.8, "bond_A": 1.952, "bader_charge_e": -2.28}}}, "gap_eV": {"r²SCAN+rVV10": 3.74, "HSE06": 4.59}}, "uniform_reversal": {"by the layered hexagonal structure": {"motion": "Each buckled layer flattens, and buckles the other way.", "barrier_meV_per_formula_unit": {"r²SCAN+rVV10": 80.2, "r²SCAN": 89.3, "PBEsol": 52.5, "LDA": 46.3, "HSE06": 79.7}, "polarisation_uC_per_cm2": {"r²SCAN+rVV10": 108.8, "r²SCAN": 109.7, "PBEsol": 106.6, "LDA": 106.6}, "steepest_slope_as_a_field_there_and_back_MV_per_cm": {"r²SCAN+rVV10": [12.1, 12.3], "r²SCAN": [13.2, 13.4], "PBEsol": [8.6, 8.9], "LDA": [7.9, 8.2]}, "reversed_state's_energy_meV_per_formula_unit": {"r²SCAN+rVV10": 2.8, "r²SCAN": 2.6, "PBEsol": 2.8, "LDA": 3.2}, "r²SCAN+rVV10": {"anions'_mean_travel_against_the_cations_A": 1.043, "effective_charge_of_an_anion_over_that_travel_e": -3.02, "images": {"charge_switched_uC_per_cm2": [0.0, 7.5, 17.1, 30.3, 48.5, 72.9, 113.2, 146.4, 170.2, 187.9, 200.8, 210.2, 217.5], "energy_meV_per_formula_unit": [0.0, 5.6, 20.9, 43.7, 66.9, 77.4, 72.4, 79.6, 69.2, 46.4, 24.0, 8.6, 2.8], "largest_force_left_eV_per_A": 0.04}}, "top": {"r²SCAN+rVV10": {"a_A": 3.412, "c_A": 4.412, "c_over_a": 1.293, "mean_u": 0.5334, "least_and_most_buckling_of_a_column_A": [-0.18, -0.1], "volume_per_cation_site_A3": 22.24, "by_element": {"Al": {"coordination": 4.2, "bond_A": 1.95, "bader_charge_e": 2.51}, "Sc": {"coordination": 4.6, "bond_A": 2.105, "bader_charge_e": 1.88}, "Lu": {"coordination": 4.8, "bond_A": 2.171, "bader_charge_e": 1.9}, "N": {"coordination": 4.2, "bond_A": 1.996, "bader_charge_e": -2.29}}}, "gap_eV": {"r²SCAN+rVV10": 1.97, "HSE06": 2.78}}}}, "lowest_free_path_found": {"search": "PET-MAD relaxed 10 paths, towards 1 reversed state. The one that was kept, by its r²SCAN+rVV10 top, began as the route by the layered hexagonal structure, taken by single columns. It has 20 high summits in PET-MAD, of which r²SCAN+rVV10 refined 1.", "barrier_meV_per_formula_unit": {"r²SCAN+rVV10": 64.8, "r²SCAN": 61.9, "HSE06": 60.2}, "r²SCAN+rVV10": {"barrier_eV_per_cell": 3.11, "barrier_over_the_lowest_uniform_one": 0.81, "columns_at_the_top": {"under a fifth of the way": 13, "on their way": 1, "over four fifths of the way": 10}}, "top": {"r²SCAN+rVV10": {"a_A": 3.298, "c_A": 4.988, "c_over_a": 1.512, "mean_u": 0.4827, "least_and_most_buckling_of_a_column_A": [-0.59, 0.62], "volume_per_cation_site_A3": 23.49, "by_element": {"Al": {"coordination": 3.9, "bond_A": 1.903, "bader_charge_e": 2.49}, "Sc": {"coordination": 4.0, "bond_A": 2.083, "bader_charge_e": 1.89}, "Lu": {"coordination": 4.3, "bond_A": 2.167, "bader_charge_e": 1.93}, "N": {"coordination": 3.7, "bond_A": 1.948, "bader_charge_e": -2.28}}}, "gap_eV": {"r²SCAN+rVV10": 3.08, "HSE06": 3.93}}}, "changes": {"from": "AlN with Sc on 33.3% of the cation sites, stress-free", "the barrier to uniform reversal by the layered hexagonal structure, in meV per formula unit": {"r²SCAN+rVV10": -1.6, "r²SCAN": -1.9, "PBEsol": -0.2, "LDA": 0.3, "HSE06": -0.6, "methods_agree_on_the_sign": "too close to tell"}, "the barrier on the lowest free path found, in meV per formula unit": {"r²SCAN+rVV10": 4.8, "r²SCAN": 3.8, "HSE06": 3.3, "methods_agree_on_the_sign": "yes among these, but there is no value in LDA"}, "the polarisation that reverses by the layered hexagonal structure, in μC/cm²": {"r²SCAN+rVV10": -1.7, "r²SCAN": -1.6, "PBEsol": -1.8, "LDA": -2.0, "methods_agree_on_the_sign": "yes"}}, "r²SCAN+rVV10_structure_at_the_top_by_the_layered_hexagonal_structure": {"cell_A": [[10.235, 0.0, 0.0], [0.0, 11.818, 0.0], [0.0, 0.0, 8.825]], "fractional_positions": {"Al": "0.9976 0.0110 0.9624; 0.1606 0.2484 0.9599; 0.9973 0.1623 0.2166; 0.9949 0.0075 0.4669; 0.1594 0.2447 0.4690; 0.9944 0.1682 0.7130; 0.1581 0.4123 0.7075; 0.1620 0.9287 0.2156; 0.9924 0.4927 0.4670; 0.9932 0.6661 0.7071; 0.1587 0.9247 0.7133; 0.3298 0.1663 0.2128; 0.5017 0.4149 0.2140; 0.5041 0.2489 0.4593; 0.3340 0.4958 0.9603; 0.5063 0.7446 0.9557; 0.5045 0.9177 0.2169; 0.5084 0.7534 0.4740; 0.5092 0.9155 0.7133; 0.8330 0.2476 0.9568; 0.6711 0.1626 0.2261; 0.6701 0.9992 0.4624; 0.8331 0.2447 0.4727; 0.6705 0.1627 0.7059; 0.8322 0.4139 0.7081; 0.6673 0.5012 0.9614; 0.8363 0.9259 0.2215; 0.6694 0.4974 0.4689; 0.8287 0.7568 0.4686; 0.6743 0.6679 0.7064; 0.8362 0.9227 0.7074", "Sc": "0.1685 0.4046 0.2211; 0.9973 0.4923 0.9602; 0.1640 0.7581 0.9633; 0.1639 0.7593 0.4715; 0.3343 0.9964 0.9681; 0.5066 0.2505 0.9794; 0.3383 0.0020 0.4670; 0.3321 0.1704 0.7200; 0.5092 0.4141 0.7212; 0.3408 0.6693 0.2169; 0.3355 0.4932 0.4720; 0.3365 0.6685 0.7188; 0.6715 0.0008 0.9703; 0.8244 0.4032 0.2217; 0.8288 0.7572 0.9606; 0.6631 0.6674 0.2251", "Lu": "0.9962 0.6689 0.2242", "N": "0.9987 0.0041 0.2360; 0.1626 0.2306 0.2378; 0.9962 0.1668 0.4874; 0.1526 0.4072 0.4839; 0.9964 0.0062 0.7310; 0.1504 0.2527 0.7303; 0.9966 0.1724 0.9797; 0.1760 0.4085 0.9777; 0.9956 0.4895 0.2393; 0.1724 0.7692 0.2315; 0.9865 0.6603 0.4870; 0.1541 0.9321 0.4856; 0.9964 0.4980 0.7209; 0.1530 0.7593 0.7260; 0.9963 0.6647 0.9739; 0.1522 0.9309 0.9826; 0.3376 0.0021 0.2291; 0.5007 0.2475 0.2336; 0.3343 0.1800 0.4797; 0.5142 0.4082 0.4828; 0.3360 0.9888 0.7290; 0.5153 0.2410 0.7344; 0.3222 0.1724 0.9845; 0.5026 0.4270 0.9827; 0.3431 0.4920 0.2328; 0.5023 0.7635 0.2430; 0.3444 0.6725 0.4832; 0.5158 0.9136 0.4862; 0.3218 0.4905 0.7310; 0.5174 0.7539 0.7268; 0.3438 0.6614 0.9745; 0.5045 0.9011 0.9834; 0.6663 0.0008 0.2377; 0.8350 0.2317 0.2438; 0.6656 0.1633 0.4772; 0.8297 0.4104 0.4866; 0.6716 0.0014 0.7262; 0.8301 0.2476 0.7240; 0.6809 0.1703 0.9932; 0.8191 0.4068 0.9754; 0.6560 0.4934 0.2403; 0.8255 0.7694 0.2424; 0.6695 0.6647 0.4846; 0.8351 0.9226 0.4819; 0.6819 0.5079 0.7285; 0.8331 0.7572 0.7192; 0.6601 0.6599 0.9787; 0.8474 0.9274 0.9864"}}, "notes_on_the_results": {"doubts": ["In LDA no saddle was found near the free path's top, so it has no value there."]}, "run_times": ["one route's r²SCAN+rVV10 relaxations and elastic bands in our DFT code, with starts and steps from PET-MAD (96 atoms): 772 s on 8 vCPUs (AMD EPYC).", "a search for paths with PET-MAD, and its r²SCAN+rVV10 saddles in our DFT code, 2 runs (96 atoms): 2,080 to 5,724 s each on 16 vCPUs (AMD EPYC).", "r²SCAN+rVV10 single points in our DFT code, with a search for lower electronic states and Bader charges (96 atoms): 311 s on 16 vCPUs (AMD EPYC).", "the phases, bands and saddle relaxed again in r²SCAN, in our DFT code, with steps from PET-MAD (96 atoms): 442 s on 8 vCPUs (AMD EPYC).", "r²SCAN single points in our DFT code, with a search for lower electronic states (96 atoms): 216 s on 16 vCPUs (AMD EPYC).", "the phases, bands and saddle relaxed again in PBEsol, in our DFT code, with steps from PET-MAD (96 atoms): 594 s on 8 vCPUs (AMD EPYC).", "PBEsol single points in our DFT code, with a search for lower electronic states (96 atoms): 50 s on 16 vCPUs (AMD EPYC).", "the phases, bands and saddle relaxed again in LDA, in our DFT code, with steps from PET-MAD (96 atoms): 531 s on 8 vCPUs (AMD EPYC).", "LDA single points in our DFT code, with a search for lower electronic states (96 atoms): 37 s on 16 vCPUs (AMD EPYC).", "HSE06 single points in our DFT code, with a search for lower electronic states (96 atoms): 42 s on one H200.", "r²SCAN+rVV10 single points in our DFT code, with a search for lower electronic states and Berry phases (96 atoms): 327 s on 16 vCPUs (AMD EPYC).", "r²SCAN single points in our DFT code, with a search for lower electronic states and Berry phases (96 atoms): 287 s on 16 vCPUs (AMD EPYC).", "PBEsol single points in our DFT code, with a search for lower electronic states and Berry phases (96 atoms): 72 s on 16 vCPUs (AMD EPYC).", "LDA single points in our DFT code, with a search for lower electronic states and Berry phases (96 atoms): 59 s on 16 vCPUs (AMD EPYC)."]}